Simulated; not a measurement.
{"formula": "Zr6Co2Ag", "space_group": "Immm", "property": "magnetic ground state among collinear orders", "method": {"name": "r²SCAN", "program": "dft", "known_error": "On metals of V to Ni other than oxides and halides in our tests, it told rightly whether a magnet has a net moment or is an antiferromagnet in 82 of 96, made strong magnets' net moments 14% too large on average, and gave moments to 13 of 22 that have no magnetic order. Its competing phases and elements may have used any of our builds. Put on one zero, their energies agreed within 0.13 meV per atom in nine of ten, but about one magnetic run in fifty ended in another state."}, "notes": ["r²SCAN puts the magnetic metals Cr, Fe and Co too low in energy beside many of their compounds, so one that has been made can seem unstable, most of all where that element is among its competing phases."], "structure": {"cell": {"a": 8.288, "b": 8.714, "c": 9.835}, "sites": [["Zr", "8l", 0, 0.2982, 0.2284], ["Zr", "8m", 0.1932, 0, 0.1736], ["Zr", "8n", 0.3026, 0.3128, 0], ["Co", "4g", 0, 0.1567, 0], ["Co", "4i", 0, 0, 0.3725], ["Ag", "2b", 0, 0.5, 0.5], ["Ag", "2d", 0.5, 0, 0.5]], "relaxed_in": "r²SCAN", "starting_structure": "a calculated one from the Alexandria database"}, "values": {"magnetic_order": "none", "kind_of_order_is_decided_in_this_method": true, "net_moment_μB_per_formula_unit": 0.0}, "ground_state": {"method": "r²SCAN", "program": "dft", "energy_above_hull_meV_per_atom": 80}, "notes_on_the_results": {"notes": ["No lower state came from starting with parallel or opposed spins."]}}